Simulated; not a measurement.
{"material": "amorphous Si₇₅H₁₆O₉ at 2.196 g/cm³", "family": "covalent amorphous films", "design": {"base": "Si", "second": "O", "second_percent": 9, "third": "H", "third_percent": 16, "fourth": null, "fourth_percent": 0, "packing": 96}, "nominal_atomic_percent": {"H": 16.0, "O": 9.0, "Si": 75.0}, "method": "One cell of this glass, which learned potentials quenched from the melt and DFT then relaxed. One cell's values scatter about the glass's. Springs hindered gas molecules from forming while it was hot, and O from bonding to C or H. The density is an input. So fast a quench leaves far more dangling bonds than a real film has, and the composition may really crystallise or unmix. VASP then calculated the cells in r²SCAN+rVV10 at one k-point, without spin. A cell counts as relaxed if no force is over 0.15 eV/Å. A learned potential proposes how the ions follow a strain or a field, and directions in which it slides are pinned. That can leave one cell's modulus a fifth too high. The moduli are Voigt's averages, an upper bound. Neighbours are counted within 0.4 Å of the sum of their covalent radii but not across four-membered rings, and their means are over the atoms other than hydrogen. The mean bond length averages each kind of bond's median, and leaves out bonds to hydrogen. The formation energy is from the elements' crystals and molecules, whose runs had their own cutoff and k-meshes, with no correction. The electrons' responses are plain r²SCAN's. The spectrum is of independent electrons on a finer mesh, with the empty bands raised by HSE06's shift. The index is at 633 nm, from ε∞ in a finite field, with that spectrum's dispersion. A defect's absorption can pull a cell's index below √ε∞.", "check_against_measurements": {"summary": "Against measurements on deposited films, at their measured densities, this method's mean error, and its root-mean-square error in a change, were: Young's modulus 15% high and 31% (9 cases, and 4 with no value); index 31% high and 76% (10 cases, and 7 with no value); dielectric constant κ 4% low and 23% (13 cases, and 1 with no value). Over amorphous materials of all sorts, they were 1% high and 2% for 50 bond lengths, and 1% high and 13% for 53 coordination numbers. The index did no better than predicting no change. No formation energy or thermal conductivity was compared.", "properties": {"Young's modulus": {"bar": "missed, with an error in a change of 31%, against a bar of 22% and 143% for predicting no change", "least_change_taken_as_resolved": "37%"}, "dielectric constant κ": {"bar": "missed, with an error in a change of 23%, against a bar of 15% and 40% for predicting no change", "least_change_taken_as_resolved": "27%"}, "mean bond length": {"bar": "missed, with an error in a change of 2.7% among films, against a bar of 2% and 22% for predicting no change", "least_change_taken_as_resolved": "4%"}, "mean coordination number": {"bar": "missed, with an error in a change of 13% (15% among films), against a bar of 10% and 69% for predicting no change", "least_change_taken_as_resolved": "17%"}}, "failed": {"refractive index": "an error in a change of 76%, against a bar of 3.5% and 18% for predicting no change"}}, "doubts": ["Its gap in r²SCAN is under 0.25 eV on the spectrum's finer mesh, and defect levels often inflate such a cell's ε∞, which here is 10.8."], "atoms_in_the_cell": {"H": 18, "O": 10, "Si": 84}, "density_g_per_cm3": 2.196, "youngs_modulus_gpa": 88.025, "mean_coordination": 3.755, "mean_bond_length_angstrom": 2.254, "formation_energy_ev_per_atom": -0.149, "pressure_gpa": 2.123, "static_dielectric_constant": 12.651, "refractive_index": 3.5, "bulk_modulus_gpa": 63.965, "shear_modulus_gpa": 34.638, "electronic_dielectric_constant": 10.83, "hse06_gap_between_levels_at_gamma_ev": 0.658, "failures": [], "structure_from_the_learned_potential": {"cubic_cell_side_angstrom": 12.426, "positions_angstrom": {"H": [[3.639, 9.891, 11.839], [2.307, 4.059, 1.191], [4.889, 8.987, 0.892], [0.589, 12.106, 2.035], [6.939, 2.949, 2.968], [0.688, 0.631, 11.361], [4.921, 5.376, 4.155], [3.788, 7.256, 0.479], [2.757, 8.935, 3.996], [3.175, 11.655, 4.572], [8.518, 2.712, 0.385], [0.278, 1.909, 9.264], [0.784, 8.794, 0.878], [3.248, 5.607, 3.564], [2.156, 3.084, 9.137], [1.075, 2.221, 1.606], [3.733, 6.462, 5.246], [5.743, 11.907, 2.61]], "O": [[4.885, 11.979, 12.404], [2.317, 11.885, 0.138], [4.775, 4.252, 0.408], [1.271, 9.795, 11.132], [6.153, 2.048, 1.04], [4.167, 2.936, 2.53], [3.675, 1.84, 0.179], [3.534, 0.4, 2.316], [2.129, 2.037, 3.912], [4.704, 1.455, 4.547]], "Si": [[8.123, 9.687, 7.028], [12.063, 4.734, 10.372], [8.739, 6.019, 11.626], [1.493, 5.29, 1.292], [8.39, 0.876, 8.775], [5.158, 9.181, 4.282], [1.814, 8.243, 10.771], [7.558, 3.887, 3.926], [4.392, 1.108, 7.543], [9.708, 7.861, 10.461], [7.555, 0.814, 6.526], [1.431, 8.182, 3.939], [6.85, 1.259, 10.469], [7.705, 3.069, 6.104], [6.338, 5.785, 4.239], [3.598, 0.288, 0.688], [10.609, 2.109, 3.054], [8.671, 9.635, 9.248], [2.179, 1.303, 6.844], [6.97, 6.285, 8.542], [1.803, 5.929, 3.514], [2.565, 10.787, 11.347], [6.13, 7.93, 10.072], [6.552, 6.666, 11.931], [6.988, 6.772, 6.269], [10.873, 7.062, 6.541], [3.867, 7.985, 9.707], [9.718, 4.355, 3.22], [7.753, 9.923, 0.217], [6.697, 7.831, 3.206], [12.082, 2.428, 1.238], [3.542, 6.592, 6.702], [5.685, 3.174, 7.619], [6.129, 11.218, 3.869], [5.437, 0.33, 5.56], [10.427, 7.987, 1.86], [8.879, 8.637, 3.54], [11.762, 1.026, 11.842], [6.223, 8.356, 1.048], [9.877, 11.583, 9.504], [11.991, 11.217, 2.644], [9.599, 2.902, 8.754], [8.539, 12.061, 0.736], [11.372, 1.853, 5.298], [10.894, 5.131, 5.231], [8.935, 7.934, 5.78], [8.286, 4.632, 9.735], [6.311, 3.392, 9.898], [2.718, 10.505, 7.568], [11.412, 2.538, 10.076], [1.205, 2.551, 5.209], [5.333, 11.958, 10.769], [0.09, 8.963, 2.186], [7.513, 1.616, 0.211], [0.631, 9.55, 7.835], [1.199, 0.601, 8.814], [1.704, 4.501, 9.287], [8.476, 10.953, 3.843], [5.216, 4.857, 11.368], [10.015, 9.268, 12.327], [4.886, 5.302, 8.084], [11.034, 6.569, 9.023], [4.037, 8.663, 7.524], [11.882, 11.529, 8.339], [3.613, 1.669, 3.379], [0.047, 10.91, 4.9], [6.797, 10.104, 10.512], [4.716, 2.79, 1.022], [11.937, 4.643, 0.343], [10.324, 11.613, 11.769], [0.037, 8.706, 5.747], [2.152, 11.692, 5.658], [1.486, 5.819, 7.375], [9.865, 12.303, 2.594], [6.011, 8.904, 6.41], [3.456, 5.705, 10.166], [11.144, 12.171, 6.229], [8.96, 11.538, 5.977], [0.773, 4.84, 5.304], [3.34, 11.968, 9.391], [10.057, 5.71, 1.212], [2.582, 6.688, 12.256], [0.667, 7.526, 8.891], [10.025, 3.386, 6.518]]}}, "structure_relaxed_by_dft": {"cubic_cell_side_angstrom": 12.426, "positions_angstrom": {"H": [[3.627, 9.88, 11.736], [2.299, 3.99, 1.255], [4.887, 8.956, 0.886], [0.602, 12.139, 2.07], [6.899, 2.983, 2.96], [0.768, 0.572, 11.4], [4.903, 5.335, 4.271], [3.861, 7.165, 0.438], [2.756, 8.946, 4.029], [3.196, 11.617, 4.635], [8.571, 2.661, 0.298], [0.227, 1.932, 9.084], [0.851, 8.746, 0.944], [3.281, 5.635, 3.489], [2.206, 3.045, 9.078], [1.062, 2.235, 1.593], [3.703, 6.684, 5.191], [5.811, 11.978, 2.634]], "O": [[4.918, 11.901, 0.076], [2.32, 11.734, 0.296], [4.606, 4.163, 0.261], [1.213, 9.675, 11.246], [6.173, 2.124, 0.966], [4.178, 2.927, 2.472], [3.648, 1.711, 0.184], [3.549, 0.38, 2.39], [2.134, 2.107, 3.88], [4.717, 1.537, 4.556]], "Si": [[8.131, 9.732, 7.049], [12.111, 4.696, 10.307], [8.736, 6.015, 11.648], [1.511, 5.238, 1.264], [8.353, 0.879, 8.772], [5.086, 9.229, 4.269], [1.79, 8.18, 10.778], [7.538, 3.911, 3.92], [4.397, 1.11, 7.599], [9.719, 7.844, 10.468], [7.529, 0.815, 6.537], [1.429, 8.195, 3.964], [6.796, 1.204, 10.454], [7.686, 3.062, 6.088], [6.31, 5.801, 4.308], [3.602, 0.179, 0.773], [10.596, 2.111, 3.049], [8.653, 9.616, 9.262], [2.218, 1.357, 6.806], [7.037, 6.336, 8.569], [1.83, 5.963, 3.472], [2.465, 10.754, 11.385], [6.098, 7.883, 10.14], [6.543, 6.607, 12.001], [6.993, 6.849, 6.294], [10.873, 7.06, 6.546], [3.844, 7.991, 9.706], [9.712, 4.364, 3.209], [7.757, 9.885, 0.21], [6.668, 7.85, 3.263], [12.066, 2.418, 1.211], [3.548, 6.763, 6.658], [5.667, 3.21, 7.598], [6.116, 11.257, 3.903], [5.411, 0.389, 5.571], [10.437, 8.013, 1.871], [8.86, 8.643, 3.543], [11.821, 0.963, 11.832], [6.226, 8.332, 1.093], [9.835, 11.588, 9.5], [12.0, 11.234, 2.656], [9.606, 2.884, 8.757], [8.513, 12.038, 0.754], [11.382, 1.87, 5.287], [10.887, 5.137, 5.225], [8.961, 7.982, 5.795], [8.292, 4.609, 9.762], [6.331, 3.357, 9.865], [2.694, 10.589, 7.641], [11.458, 2.471, 10.048], [1.223, 2.59, 5.192], [5.285, 11.898, 10.842], [0.101, 8.968, 2.211], [7.516, 1.596, 0.169], [0.627, 9.574, 7.849], [1.197, 0.587, 8.733], [1.757, 4.468, 9.205], [8.453, 10.957, 3.867], [5.226, 4.823, 11.327], [10.037, 9.269, 12.316], [4.969, 5.423, 7.933], [11.059, 6.559, 9.016], [4.088, 8.796, 7.569], [11.842, 11.532, 8.363], [3.626, 1.702, 3.381], [0.027, 10.914, 4.913], [6.771, 10.065, 10.525], [4.674, 2.733, 0.952], [11.938, 4.639, 0.301], [10.295, 11.617, 11.76], [0.039, 8.707, 5.767], [2.133, 11.713, 5.675], [1.531, 5.856, 7.325], [9.854, 12.291, 2.602], [6.032, 8.988, 6.39], [3.486, 5.695, 10.078], [11.153, 12.2, 6.241], [8.973, 11.576, 5.987], [0.777, 4.872, 5.263], [3.236, 11.991, 9.532], [10.074, 5.725, 1.214], [2.648, 6.607, 12.209], [0.685, 7.524, 8.859], [10.004, 3.389, 6.508]]}}, "run_times": ["melt and quenches on learned NEPs in LAMMPS, and an anneal on PET-MAD-S 1.6, 6 runs (112 atoms): 8,024 to 8,156 s each on 4 vCPUs (AMD EPYC).", "r²SCAN+rVV10 relaxation in VASP, 6 runs (112 atoms): 428 to 1,404 s each on 16 vCPUs (AMD EPYC).", "r²SCAN response to a field in VASP, 3 runs (112 atoms): 1,863 to 3,261 s each on 16 vCPUs (AMD EPYC).", "r²SCAN+rVV10 force constants in VASP, 3 runs (112 atoms): 848 to 1,736 s each on 16 vCPUs (AMD EPYC, Intel Xeon).", "r²SCAN+rVV10 elastic constants in VASP, 6 runs (112 atoms): 836 to 2,418 s each on 16 vCPUs (AMD EPYC, Intel Xeon).", "HSE06 levels in VASP, 4 runs (112 atoms): 172 to 240 s each on 16 vCPUs (AMD EPYC, Intel Xeon).", "r²SCAN optical spectrum in VASP, 4 runs (112 atoms): 813 to 1,679 s each on 16 vCPUs (AMD EPYC).", "r²SCAN response to a field in VASP, with no result: 189 s on 16 vCPUs (AMD EPYC)."]}